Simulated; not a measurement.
{"formula": "La2Zn", "space_group": "I4/mmm", "property": "magnetic ground state among collinear orders", "method": {"name": "r²SCAN", "program": "dft", "known_error": "On metals with no moment on V to Ni or in an f shell in our tests, it told rightly whether a magnet has a net moment or is an antiferromagnet in 4 of 7, gave moments to 7 of 18 that have no magnetic order, and made weak magnets' moments several times too large. Its competing phases and elements may have used any of our builds. Put on one zero, their energies agreed within 0.13 meV per atom in nine of ten, but about one magnetic run in fifty ended in another state."}, "notes": ["The moments are spins alone, and a site's is that within a sphere whose radius is about 0.4 of its atom's shortest bond.", "The polarisation is averaged over about 0.1 eV.", "r²SCAN can give a metal moments that are too large, or that the real one lacks, and can choose the wrong order."], "caution": "Some of these results are doubtful; see the notes after them.", "values": {"magnetic_order": "ferromagnetic", "kind_of_order_is_decided_in_this_method": false, "net_moment_μB_per_formula_unit": 0.93, "magnetisation_T": 0.12, "site_moments_μB": {"La": 0.21, "Zn": -0.08}, "spin_polarisation_at_fermi_level_percent": 6, "list_of_orders": [{"order": "parallel spins", "energy_meV_per_magnetic_atom": 0}, {"order": "spins opposed in all of the La–La pairs at 3.50 Å", "energy_meV_per_magnetic_atom": 30}, {"order": "no moments", "energy_meV_per_magnetic_atom": 40}]}, "structure": {"cell": {"a": 3.835, "c": 12.378}, "sites": [["La", "4e", 0, 0, 0.3584], ["Zn", "2a", 0, 0, 0]], "relaxed_in": "r²SCAN", "starting_structure": "a calculated one from the Alexandria database"}, "ground_state": {"method": "r²SCAN", "program": "dft", "energy_above_hull_meV_per_atom": 0}, "notes_on_the_results": {"notes": ["A rougher run with slight opposed spins ended close enough in energy to parallel spins that those may not be the lowest, so the kind of order isn't decided.", "By their coarse meshes of k-points, the list's energies can be several meV off.", "Learned potentials relaxed some other structures of this formula and put them higher, and DFT didn't calculate them, so one may still be lower.", "This is the lowest state found from ten collinear starts. The list's distances and energies, per La, are from rougher runs with fewer k-points, on the structure relaxed from parallel spins. With the full k-points, and relaxed only where that promised a gain, the best other state lies 32 meV per La higher. One rougher run, whose opposed spins are slight within the atomic spheres, ended 14.8 meV per La above parallel spins, and isn't counted among the other states. So parallel spins may lead by less or not at all."]}}